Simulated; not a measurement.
{"formula": "AcThPt2", "space_group": "R-3m", "property": "optical response and colour of a metal", "method": {"name": "r²SCAN", "program": "dft", "known_error": "In our tests on 21 metals, its reflectance near 633 nm missed the measured one by 4 percentage points in the median, but by 19 to 28 in copper, TiN and AuAl₂, and in an earlier test by 38 in VN."}, "notes": ["The spectrum is that of independent particles, without local fields or spin–orbit coupling. The free electrons' damping isn't calculated, but taken as 0.1 eV. The transitions between bands are smeared by 0.1 eV, and their lifetimes, which would smooth peaks and dips, are left out.", "A reflectance is a flat surface's at normal incidence, and the colour is that of its mirror reflection in daylight. They and ε are means over polarisations. The film is free-standing and has that mean ε, and the sunlight is AM1.5G. The sphere is far smaller than the wavelength, and a value for a range is a mean over photon energy. The dip is the lowest clear local minimum from 390 to 750 nm, and its place is only rough.", "The lowest plasmon is taken as the first energy at which ε₁ rises through zero with an ε₂ under 2, or under 5 if that zero is sharp. The strongest peak of energy loss can lie far higher."], "values": {"unscreened_plasma_energy_of_free_electrons_eV": 4.91, "polarisation_of_plasmon_and_onset": "none, as they are those of the mean ε", "lowest_plasmon_eV": 2.87, "interband_onset_eV": null, "width_of_clear_window_above_plasmon_eV": 0.0, "reflectance_percent": {"450 nm": 58, "550 nm": 77, "633 nm": 67, "650 nm": 65}, "permittivity_at_633_nm": {"ε1": -5.4, "ε2": 41}, "dip_in_reflectance": {"wavelength_nm": 420, "reflectance_percent": 23}, "interband_ε2": {"0.5 eV": 3.6, "0.75 eV": 9.0, "1 eV": 17, "1.25 eV": 29, "1.5 eV": 36, "2 eV": 40, "3 eV": 5.0, "5 eV": 6.3}, "plasmonic_quality_−ε1/ε2_at_633_nm": 0.13, "colour_CIELAB": {"L*": 90, "a*": -15, "b*": 15, "C*": 21}, "sunlight_absorbed_by_an_opaque_piece_percent": 39, "daylight_through_a_10_nm_film_percent": 17, "width_of_hyperbolic_range_eV": 0.0, "absorption_of_a_small_sphere_in_water_um2_per_um3": {"400 to 700 nm": 23, "700 to 1350 nm": 3.5}, "mean_interband_ε2_from_800_to_2500_nm": 20}, "structure": {"cell": {"a": 4.272, "c": 21.164}, "sites": [["Ac", "3a", 0, 0, 0], ["Th", "3b", 0, 0, 0.5], ["Pt", "6c", 0, 0, 0.2427]], "relaxed_in": "r²SCAN", "starting_structure": "a calculated one from the Alexandria database"}, "ground_state": {"method": "r²SCAN", "program": "dft", "energy_above_hull_meV_per_atom": 0, "magnetic_order": "none"}, "notes_on_the_results": {"notes": ["The mean ε₁ first rises through zero at 0.81 eV, but with an ε₂ of 15 that is too damped to count as a plasmon. The lowest zero that is sharp, or has little loss, is the plasmon at 2.87 eV. By axis, the lowest plasmons are: 2.87 eV (a zero at 0.80 eV is too damped) across c and 2.88 eV (a zero at 0.83 eV is too damped) along c.", "Up to 8 eV, the mean ε₂ of the transitions between bands has local peaks of 40 at 1.9 eV, 15 at 3.9 eV and 6.0 at 6.0 eV. It is already over 1 at 0.3 eV, the lowest energy that is looked at, so no onset is given. It is over 1 at the plasmon, so no clear window, in which it would stay under 1, opens there.", "Between 0.5 and 5 eV, a small sphere of it in water absorbs with its most prominent peak at 2.75 eV, where its cross-section for each volume is 103 μm² per μm³ and ε is −3.6 + 2.7i. The sphere's plasmon needs ε₁ near −3.5 and a small ε₂.", "From 7.27 eV to 7.50 eV, ε₁ is negative for one polarisation and positive for another, and that is the widest of several such stretches. But to count as hyperbolic it has to be larger in size than ε₂ in both, and no such range is 0.05 eV wide. Within that stretch it comes nearest at 7.36 eV, where ε is −0.58 + 4.6i across c and 0.51 + 4.5i along c."]}, "run_times": {"this_property": ["r²SCAN single point with independent-particle optics (4 atoms, 500 k-points, 66 empty bands, k·p interpolation between the k-points): 51 min on 4 vCPUs (Intel Xeon)."]}}